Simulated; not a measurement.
{"material": "amorphous Nb₀.₉Nd₀.₁O₂.₄ on 4H-SiC", "family": "amorphous insulators on GaN and silicon carbide", "design": {"channel": "4H-SiC", "host": "Nb", "guest": "Nd", "share": 0.1, "nitrogen": 0}, "what": "one periodic stack of amorphous Nb₀.₉Nd₀.₁O₂.₄ and 4H-SiC(0001), with two interfaces", "formula": "Nb25Nd3C120H24O79Si120", "method": "Quenched from the melt with the learned potential PET-MAD, and partly relaxed in r²SCAN (our DFT code) with the channel's inner planes held. The barriers use this stack's line-up, HSE06 edges for the channel, and dielectric-dependent PBE0 edges for the vibrating glass. The channel is two mirrored halves, whose backs are capped with hydrogen and face each other across a gap.", "check_against_measurements": {"summary": "Barriers for holes were compared with 18 photoemission values from three groups, mostly of simple oxides on GaN. A change of insulator within one group's values was 0.63 eV off, against 1.03 eV for predicting no change, but among the metal oxides alone it was hardly better than predicting no change. Barriers for electrons failed the same check (1.6 eV off, no better than no change), and oxynitrides, the interface's own dipole and the other properties are unchecked.", "properties": {"barrier for holes": {"bar": "missed, with an error in a change of 0.63 eV, where 0.5 was allowed and predicting no change gives 1.03", "least_change_taken_as_resolved": "0.65 eV"}}, "failed": {"barrier for electrons": "an error in a change of 1.63 eV, against a bar of 0.50 and 1.60 for predicting no change"}}, "known_limit": "Against 12 measured cases on GaN and SiC, ten of this method's conduction edges were within about 0.8 eV, as often high as low. MgO's was about 3 eV too low, and that of an oxide of Al and Ti 1.5 eV too high. So a change in the barrier for electrons between insulators was no better than predicting none. Where our DFT code holds a lanthanide's 4f shell in the core, it uses pslibrary's PAW files with an added f projector. That projector was set by agreement with VASP, so a repeat in VASP isn't wholly independent.", "caveats": ["The learned potential treated Nd as La. DFT has Nd with its 4f shell in the core, so the edges leave out any 4f levels.", "By our own rule, a cell is partly crystallised if its cations' strongest Bragg peak is over half a perfect crystal's. Glassy ones have 0.15 to 0.4 of it, and some lie between.", "The hybrid's gaps of these glasses can miss those of real films by about 2 eV either way. Silica's is 9.9 eV against a measured 8.9 (Afanas'ev and Stesmans, 2000), and MgO's barriers on GaN are 2.3 eV for holes and 0.1 for electrons, against a measured 1.2 and 2.8 (Supardan and colleagues, 2019)."], "quench_ps": 13.8, "partly_crystallised": false, "strongest_bragg_peak_of_the_cations": 0.352, "barriers_ev": {"electrons": 0.702, "holes": 1.546}, "r2scan_gap_at_one_k_point_ev": 1.917, "largest_force_left_ev_angstrom": 0.318, "structure_from_learned_potential": {"lattice_angstrom": [[9.228, 5.328, 0.0], [-9.228, 5.328, 0.0], [0.0, 0.0, 54.788]], "sites_fractional": [["Si", 0.0032, 0.501, 0.4993], ["Si", 0.1599, 0.8297, 0.5019], ["Si", 0.998, 0.0034, 0.4999], ["Si", 0.1672, 0.3366, 0.5005], ["Si", 0.3315, 0.6702, 0.5005], ["Si", 0.3292, 0.1668, 0.499], ["Si", 0.4992, 0.5015, 0.4995], ["Si", 0.6688, 0.8388, 0.5005], ["Si", 0.5002, 0.0054, 0.502], ["Si", 0.6635, 0.3326, 0.4983], ["Si", 0.8328, 0.6657, 0.4998], ["Si", 0.8318, 0.1708, 0.5002], ["C", 0.1658, 0.6692, 0.4883], ["C", 0.3297, 0.9979, 0.4899], ["C", 0.1642, 0.1692, 0.4884], ["C", 0.3329, 0.5027, 0.4889], ["C", 0.5002, 0.8371, 0.4899], ["C", 0.4975, 0.3342, 0.4882], ["C", 0.6668, 0.6689, 0.4893], ["C", 0.8331, 0.0043, 0.4886], ["C", 0.6651, 0.167, 0.4883], ["C", 0.8337, 0.4997, 0.4885], ["C", 0.9979, 0.8351, 0.4892], ["C", 0.0005, 0.3339, 0.4887], ["Si", 0.1667, 0.6675, 0.4542], ["Si", 0.3324, 0.9988, 0.4548], ["Si", 0.1659, 0.1672, 0.4541], ["Si", 0.333, 0.5004, 0.4543], ["Si", 0.4999, 0.8343, 0.4548], ["Si", 0.4993, 0.3333, 0.4539], ["Si", 0.6668, 0.6674, 0.4544], ["Si", 0.8333, 0.0009, 0.4542], ["Si", 0.6662, 0.166, 0.4541], ["Si", 0.8338, 0.5, 0.454], ["Si", 1.0, 0.8337, 0.4545], ["Si", 0.0001, 0.3332, 0.4542], ["C", 0.1667, 0.5, 0.4428], ["C", 0.3333, 0.8333, 0.4428], ["C", 0.1667, 1.0, 0.4428], ["C", 0.3333, 0.3333, 0.4428], ["C", 0.5, 0.6667, 0.4428], ["C", 0.5, 0.1667, 0.4428], ["C", 0.6667, 0.5, 0.4428], ["C", 0.8333, 0.8333, 0.4428], ["C", 0.6667, 1.0, 0.4428], ["C", 0.8333, 0.3333, 0.4428], ["C", 0.0, 0.6667, 0.4428], ["C", 0.0, 0.1667, 0.4428], ["Si", 0.1667, 0.5, 0.4083], ["Si", 0.3333, 0.8333, 0.4083], ["Si", 0.1667, 1.0, 0.4083], ["Si", 0.3333, 0.3333, 0.4083], ["Si", 0.5, 0.6667, 0.4083], ["Si", 0.5, 0.1667, 0.4083], ["Si", 0.6667, 0.5, 0.4083], ["Si", 0.8333, 0.8333, 0.4083], ["Si", 0.6667, 1.0, 0.4083], ["Si", 0.8333, 0.3333, 0.4083], ["Si", 0.0, 0.6667, 0.4083], ["Si", 0.0, 0.1667, 0.4083], ["C", 0.1667, 0.6667, 0.3968], ["C", 0.3333, 0.0, 0.3968], ["C", 0.1667, 0.1667, 0.3968], ["C", 0.3333, 0.5, 0.3968], ["C", 0.5, 0.8333, 0.3968], ["C", 0.5, 0.3333, 0.3968], ["C", 0.6667, 0.6667, 0.3968], ["C", 0.8333, 0.0, 0.3968], ["C", 0.6667, 0.1667, 0.3968], ["C", 0.8333, 0.5, 0.3968], ["C", 0.0, 0.8333, 0.3968], ["C", 0.0, 0.3333, 0.3968], ["Si", 0.1667, 0.6667, 0.3623], ["Si", 0.3333, 0.0, 0.3623], ["Si", 0.1667, 0.1667, 0.3623], ["Si", 0.3333, 0.5, 0.3623], ["Si", 0.5, 0.8333, 0.3623], ["Si", 0.5, 0.3333, 0.3623], ["Si", 0.6667, 0.6667, 0.3623], ["Si", 0.8333, 0.0, 0.3623], ["Si", 0.6667, 0.1667, 0.3623], ["Si", 0.8333, 0.5, 0.3623], ["Si", 0.0, 0.8333, 0.3623], ["Si", 0.0, 0.3333, 0.3623], ["C", 1.0, 0.5, 0.3509], ["C", 0.1667, 0.8333, 0.3509], ["C", 0.0, 0.0, 0.3509], ["C", 0.1667, 0.3333, 0.3509], ["C", 0.3333, 0.6667, 0.3509], ["C", 0.3333, 0.1667, 0.3509], ["C", 0.5, 0.5, 0.3509], ["C", 0.6667, 0.8333, 0.3509], ["C", 0.5, 1.0, 0.3509], ["C", 0.6667, 0.3333, 0.3509], ["C", 0.8333, 0.6667, 0.3509], ["C", 0.8333, 0.1667, 0.3509], ["Si", 1.0, 0.5, 0.3164], ["Si", 0.1667, 0.8333, 0.3164], ["Si", 0.0, 0.0, 0.3164], ["Si", 0.1667, 0.3333, 0.3164], ["Si", 0.3333, 0.6667, 0.3164], ["Si", 0.3333, 0.1667, 0.3164], ["Si", 0.5, 0.5, 0.3164], ["Si", 0.6667, 0.8333, 0.3164], ["Si", 0.5, 1.0, 0.3164], ["Si", 0.6667, 0.3333, 0.3164], ["Si", 0.8333, 0.6667, 0.3164], ["Si", 0.8333, 0.1667, 0.3164], ["C", 0.1667, 0.6667, 0.3049], ["C", 0.3333, 0.0, 0.3049], ["C", 0.1667, 0.1667, 0.3049], ["C", 0.3333, 0.5, 0.3049], ["C", 0.5, 0.8333, 0.3049], ["C", 0.5, 0.3333, 0.3049], ["C", 0.6667, 0.6667, 0.3049], ["C", 0.8333, 0.0, 0.3049], ["C", 0.6667, 0.1667, 0.3049], ["C", 0.8333, 0.5, 0.3049], ["C", 0.0, 0.8333, 0.3049], ["C", 0.0, 0.3333, 0.3049], ["H", 0.1667, 0.6667, 0.2853], ["H", 0.3333, 0.0, 0.2853], ["H", 0.1667, 0.1667, 0.2853], ["H", 0.3333, 0.5, 0.2853], ["H", 0.5, 0.8333, 0.2853], ["H", 0.5, 0.3333, 0.2853], ["H", 0.6667, 0.6667, 0.2853], ["H", 0.8333, 0.0, 0.2853], ["H", 0.6667, 0.1667, 0.2853], ["H", 0.8333, 0.5, 0.2853], ["H", 0.0, 0.8333, 0.2853], ["H", 0.0, 0.3333, 0.2853], ["Si", 0.9985, 0.4972, 0.999], ["Si", 0.1635, 0.831, 0.0008], ["Si", 0.0012, 0.0031, 0.0012], ["Si", 0.1667, 0.3369, 0.0005], ["Si", 0.3323, 0.6689, 0.9997], ["Si", 0.3338, 0.1676, 0.9984], ["Si", 0.495, 0.5024, 0.9995], ["Si", 0.6729, 0.8395, 0.9987], ["Si", 0.4969, 0.9996, 0.0002], ["Si", 0.6678, 0.3396, 0.9976], ["Si", 0.8369, 0.6694, 1.0], ["Si", 0.8347, 0.1692, 0.0012], ["C", 0.1647, 0.665, 0.0114], ["C", 0.331, 0.0004, 0.0113], ["C", 0.1694, 0.1701, 0.0111], ["C", 0.3318, 0.5033, 0.0119], ["C", 0.5025, 0.8348, 0.0107], ["C", 0.4999, 0.3359, 0.0101], ["C", 0.6672, 0.6685, 0.01], ["C", 0.8341, 0.0022, 0.0122], ["C", 0.6644, 0.1695, 0.0102], ["C", 0.8338, 0.501, 0.0108], ["C", 0.0005, 0.8354, 0.0121], ["C", 0.0005, 0.3351, 0.0122], ["Si", 0.1661, 0.6658, 0.0458], ["Si", 0.3328, 0.0003, 0.0458], ["Si", 0.1676, 0.1675, 0.0458], ["Si", 0.333, 0.5008, 0.046], ["Si", 0.5007, 0.8334, 0.0456], ["Si", 0.5002, 0.3337, 0.0452], ["Si", 0.6666, 0.667, 0.0453], ["Si", 0.8331, 0.0001, 0.0462], ["Si", 0.666, 0.1676, 0.0454], ["Si", 0.8332, 0.4998, 0.0455], ["Si", 0.0001, 0.8334, 0.0462], ["Si", 0.0004, 0.3341, 0.0462], ["C", 0.1667, 0.5, 0.0573], ["C", 0.3333, 0.8333, 0.0573], ["C", 0.1667, 1.0, 0.0573], ["C", 0.3333, 0.3333, 0.0573], ["C", 0.5, 0.6667, 0.0573], ["C", 0.5, 0.1667, 0.0573], ["C", 0.6667, 0.5, 0.0573], ["C", 0.8333, 0.8333, 0.0573], ["C", 0.6667, 1.0, 0.0573], ["C", 0.8333, 0.3333, 0.0573], ["C", 0.0, 0.6667, 0.0573], ["C", 0.0, 0.1667, 0.0573], ["Si", 0.1667, 0.5, 0.0919], ["Si", 0.3333, 0.8333, 0.0919], ["Si", 0.1667, 1.0, 0.0919], ["Si", 0.3333, 0.3333, 0.0919], ["Si", 0.5, 0.6667, 0.0919], ["Si", 0.5, 0.1667, 0.0919], ["Si", 0.6667, 0.5, 0.0919], ["Si", 0.8333, 0.8333, 0.0919], ["Si", 0.6667, 1.0, 0.0919], ["Si", 0.8333, 0.3333, 0.0919], ["Si", 0.0, 0.6667, 0.0919], ["Si", 0.0, 0.1667, 0.0919], ["C", 0.1667, 0.6667, 0.1034], ["C", 0.3333, 0.0, 0.1034], ["C", 0.1667, 0.1667, 0.1034], ["C", 0.3333, 0.5, 0.1034], ["C", 0.5, 0.8333, 0.1034], ["C", 0.5, 0.3333, 0.1034], ["C", 0.6667, 0.6667, 0.1034], ["C", 0.8333, 0.0, 0.1034], ["C", 0.6667, 0.1667, 0.1034], ["C", 0.8333, 0.5, 0.1034], ["C", 0.0, 0.8333, 0.1034], ["C", 0.0, 0.3333, 0.1034], ["Si", 0.1667, 0.6667, 0.1379], ["Si", 0.3333, 0.0, 0.1379], ["Si", 0.1667, 0.1667, 0.1379], ["Si", 0.3333, 0.5, 0.1379], ["Si", 0.5, 0.8333, 0.1379], ["Si", 0.5, 0.3333, 0.1379], ["Si", 0.6667, 0.6667, 0.1379], ["Si", 0.8333, 0.0, 0.1379], ["Si", 0.6667, 0.1667, 0.1379], ["Si", 0.8333, 0.5, 0.1379], ["Si", 0.0, 0.8333, 0.1379], ["Si", 0.0, 0.3333, 0.1379], ["C", 1.0, 0.5, 0.1493], ["C", 0.1667, 0.8333, 0.1493], ["C", 0.0, 0.0, 0.1493], ["C", 0.1667, 0.3333, 0.1493], ["C", 0.3333, 0.6667, 0.1493], ["C", 0.3333, 0.1667, 0.1493], ["C", 0.5, 0.5, 0.1493], ["C", 0.6667, 0.8333, 0.1493], ["C", 0.5, 1.0, 0.1493], ["C", 0.6667, 0.3333, 0.1493], ["C", 0.8333, 0.6667, 0.1493], ["C", 0.8333, 0.1667, 0.1493], ["Si", 1.0, 0.5, 0.1838], ["Si", 0.1667, 0.8333, 0.1838], ["Si", 0.0, 0.0, 0.1838], ["Si", 0.1667, 0.3333, 0.1838], ["Si", 0.3333, 0.6667, 0.1838], ["Si", 0.3333, 0.1667, 0.1838], ["Si", 0.5, 0.5, 0.1838], ["Si", 0.6667, 0.8333, 0.1838], ["Si", 0.5, 1.0, 0.1838], ["Si", 0.6667, 0.3333, 0.1838], ["Si", 0.8333, 0.6667, 0.1838], ["Si", 0.8333, 0.1667, 0.1838], ["C", 0.1667, 0.6667, 0.1953], ["C", 0.3333, 0.0, 0.1953], ["C", 0.1667, 0.1667, 0.1953], ["C", 0.3333, 0.5, 0.1953], ["C", 0.5, 0.8333, 0.1953], ["C", 0.5, 0.3333, 0.1953], ["C", 0.6667, 0.6667, 0.1953], ["C", 0.8333, 0.0, 0.1953], ["C", 0.6667, 0.1667, 0.1953], ["C", 0.8333, 0.5, 0.1953], ["C", 0.0, 0.8333, 0.1953], ["C", 0.0, 0.3333, 0.1953], ["H", 0.1667, 0.6667, 0.2149], ["H", 0.3333, 0.0, 0.2149], ["H", 0.1667, 0.1667, 0.2149], ["H", 0.3333, 0.5, 0.2149], ["H", 0.5, 0.8333, 0.2149], ["H", 0.5, 0.3333, 0.2149], ["H", 0.6667, 0.6667, 0.2149], ["H", 0.8333, 0.0, 0.2149], ["H", 0.6667, 0.1667, 0.2149], ["H", 0.8333, 0.5, 0.2149], ["H", 0.0, 0.8333, 0.2149], ["H", 0.0, 0.3333, 0.2149], ["O", 0.9904, 0.4815, 0.9689], ["O", 0.3421, 0.3359, 0.7859], ["O", 0.7002, 0.8609, 0.9689], ["O", 0.0008, 0.0906, 0.5727], ["O", 0.697, 0.057, 0.5687], ["O", 0.3383, 0.1656, 0.9686], ["O", 0.3285, 0.6814, 0.9695], ["Nb", 0.4961, 0.4628, 0.7635], ["Nb", 0.6673, 0.3737, 0.9319], ["O", 0.655, 0.3226, 0.5282], ["Nd", 0.8674, 0.5096, 0.6543], ["O", 0.4907, 0.0671, 0.8659], ["Nb", 0.7094, 0.2409, 0.5534], ["O", 0.9962, 0.0015, 0.9716], ["O", 0.471, 0.8578, 0.9245], ["O", 0.6664, 0.2759, 0.6359], ["O", 0.8448, 0.2053, 0.6078], ["O", 0.5848, 0.6634, 0.6229], ["O", 0.8913, 0.8592, 0.6221], ["O", 0.8409, 0.6523, 0.5296], ["O", 0.4733, 0.3149, 0.8435], ["Nb", 0.4182, 0.5988, 0.642], ["O", 0.4964, 0.4341, 0.7284], ["Nd", 0.126, 0.0063, 0.6138], ["O", 0.1504, 0.682, 0.9298], ["O", 0.9148, 0.1114, 0.9317], ["O", 0.7939, 0.5651, 0.6195], ["O", 0.83, 0.322, 0.9279], ["Nb", 0.8075, 0.9772, 0.5572], ["O", 0.2671, 0.4884, 0.6216], ["Nb", 0.9617, 0.6397, 0.5543], ["O", 0.3996, 0.6635, 0.8802], ["O", 0.368, 0.5888, 0.5699], ["O", 0.846, 0.1793, 0.9719], ["O", 0.574, 0.1962, 0.5795], ["O", 0.171, 0.347, 0.5312], ["O", 0.2276, 0.2428, 0.9308], ["Nb", 0.861, 0.9366, 0.9451], ["O", 0.6894, 0.8575, 0.5301], ["Nb", 0.5677, 0.5343, 0.6972], ["Nb", 0.3475, 0.1536, 0.9325], ["O", 0.2863, 0.0123, 0.6438], ["O", 0.6215, 0.5371, 0.5797], ["O", 0.4091, 0.1132, 0.8018], ["O", 0.3916, 0.8107, 0.8346], ["O", 0.536, 0.1719, 0.929], ["O", 0.2694, 0.955, 0.932], ["O", 0.5115, 0.9755, 0.6175], ["O", 0.4681, 0.9775, 0.9705], ["O", 0.5014, 0.4987, 0.5296], ["O", 0.5076, 0.0247, 0.5317], ["Nb", 0.0496, 0.3275, 0.6171], ["O", 0.741, 0.8287, 0.5777], ["O", 0.6132, 0.9033, 0.8802], ["O", 0.43, 0.5005, 0.6695], ["Nb", 0.2855, 0.8452, 0.6366], ["O", 0.3996, 0.5822, 0.9209], ["Nb", 0.4931, 0.2368, 0.874], ["Nb", 0.324, 0.4293, 0.944], ["O", 0.8414, 0.4277, 0.5645], ["O", 0.9849, 0.8644, 0.9311], ["O", 0.2121, 0.0113, 0.5707], ["O", 0.0189, 0.5017, 0.5292], ["O", 0.8594, 0.6817, 0.9703], ["O", 0.838, 0.5672, 0.926], ["O", 0.0878, 0.3861, 0.5802], ["Nb", 0.1705, 0.5033, 0.5537], ["O", 0.1567, 0.813, 0.9708], ["O", 0.0881, 0.4597, 0.881], ["O", 0.6466, 0.7161, 0.7024], ["O", 0.3126, 0.3002, 0.5726], ["O", 0.7232, 0.7979, 0.9203], ["Nb", 0.3343, 0.8355, 0.9487], ["O", 0.6081, 0.4129, 0.7856], ["O", 0.9984, 0.0167, 0.5301], ["O", 0.4971, 0.3896, 0.9326], ["Nb", 0.1724, 0.1328, 0.5541], ["O", 0.826, 0.1795, 0.5304], ["Nd", 0.357, 0.8911, 0.5657], ["Nb", 0.7608, 0.6988, 0.6058], ["O", 0.1064, 0.7149, 0.6485], ["O", 0.3186, 0.6664, 0.53], ["Nb", 0.4548, 0.2874, 0.8076], ["O", 0.2328, 0.7632, 0.882], ["Nb", 0.9906, 0.7074, 0.9435], ["O", 0.3949, 0.7518, 0.6508], ["O", 0.1668, 0.3487, 0.9706], ["O", 0.6751, 0.3586, 0.9676], ["Nb", 0.9626, 0.3128, 0.9462], ["O", 0.0025, 0.4017, 0.6427], ["O", 0.6457, 0.3633, 0.893], ["O", 0.1381, 0.8091, 0.5318], ["O", 0.3411, 0.1739, 0.8952], ["Nb", 0.2121, 0.5915, 0.8992], ["Nb", 0.6499, 0.1607, 0.6113], ["Nb", 0.558, 0.7757, 0.9056], ["O", 0.7109, 0.5061, 0.6842], ["Nb", 0.4606, 0.4847, 0.5631], ["O", 0.537, 0.6365, 0.7681], ["Nb", 0.414, 0.8543, 0.8646], ["O", 0.1415, 0.4324, 0.9292], ["O", 0.9274, 0.7292, 0.5788], ["O", 0.1408, 0.6524, 0.5674], ["O", 0.3094, 0.1677, 0.5285], ["O", 0.4644, 0.5043, 0.9703], ["O", 0.0933, 0.1936, 0.6268], ["O", 0.2352, 0.8428, 0.6041]]}, "structure_after_r2scan": {"lattice_angstrom": [[9.228, 5.328, 0.0], [-9.228, 5.328, 0.0], [0.0, 0.0, 54.788]], "sites_fractional": [["Si", 0.0019, 0.4984, 0.4996], ["Si", 0.1647, 0.8312, 0.5013], ["Si", 0.9989, 0.9997, 0.4999], ["Si", 0.1671, 0.3348, 0.5003], ["Si", 0.3305, 0.6677, 0.501], ["Si", 0.3302, 0.1643, 0.4992], ["Si", 0.4998, 0.4996, 0.4996], ["Si", 0.6699, 0.8357, 0.5007], ["Si", 0.5027, 0.004, 0.5008], ["Si", 0.6632, 0.3307, 0.4987], ["Si", 0.8351, 0.663, 0.5009], ["Si", 0.8321, 0.1675, 0.5], ["C", 0.1656, 0.6666, 0.4885], ["C", 0.3333, 0.9985, 0.4892], ["C", 0.1649, 0.1672, 0.4887], ["C", 0.3336, 0.5016, 0.4892], ["C", 0.5006, 0.8342, 0.4901], ["C", 0.4974, 0.3325, 0.4883], ["C", 0.6686, 0.6668, 0.4897], ["C", 0.834, 0.0015, 0.4887], ["C", 0.6667, 0.1665, 0.488], ["C", 0.8334, 0.4976, 0.4888], ["C", 0.9987, 0.8325, 0.4893], ["C", 0.0004, 0.3319, 0.4887], ["Si", 0.1665, 0.6668, 0.4544], ["Si", 0.3334, 0.9992, 0.4545], ["Si", 0.1659, 0.1669, 0.4542], ["Si", 0.3331, 0.5003, 0.4544], ["Si", 0.4998, 0.8335, 0.4548], ["Si", 0.4993, 0.333, 0.454], ["Si", 0.6674, 0.6669, 0.4546], ["Si", 0.8335, 0.0004, 0.4543], ["Si", 0.6666, 0.1662, 0.454], ["Si", 0.8337, 0.4997, 0.4542], ["Si", 0.9996, 0.8329, 0.4546], ["Si", 0.0, 0.3328, 0.4542], ["C", 0.1667, 0.5, 0.4428], ["C", 0.3333, 0.8333, 0.4428], ["C", 0.1667, 1.0, 0.4428], ["C", 0.3333, 0.3333, 0.4428], ["C", 0.5, 0.6667, 0.4428], ["C", 0.5, 0.1667, 0.4428], ["C", 0.6667, 0.5, 0.4428], ["C", 0.8333, 0.8333, 0.4428], ["C", 0.6667, 1.0, 0.4428], ["C", 0.8333, 0.3333, 0.4428], ["C", 0.0, 0.6667, 0.4428], ["C", 0.0, 0.1667, 0.4428], ["Si", 0.1667, 0.5, 0.4083], ["Si", 0.3333, 0.8333, 0.4083], ["Si", 0.1667, 1.0, 0.4083], ["Si", 0.3333, 0.3333, 0.4083], ["Si", 0.5, 0.6667, 0.4083], ["Si", 0.5, 0.1667, 0.4083], ["Si", 0.6667, 0.5, 0.4083], ["Si", 0.8333, 0.8333, 0.4083], ["Si", 0.6667, 1.0, 0.4083], ["Si", 0.8333, 0.3333, 0.4083], ["Si", 0.0, 0.6667, 0.4083], ["Si", 0.0, 0.1667, 0.4083], ["C", 0.1667, 0.6667, 0.3968], ["C", 0.3333, 0.0, 0.3968], ["C", 0.1667, 0.1667, 0.3968], ["C", 0.3333, 0.5, 0.3968], ["C", 0.5, 0.8333, 0.3968], ["C", 0.5, 0.3333, 0.3968], ["C", 0.6667, 0.6667, 0.3968], ["C", 0.8333, 0.0, 0.3968], ["C", 0.6667, 0.1667, 0.3968], ["C", 0.8333, 0.5, 0.3968], ["C", 0.0, 0.8333, 0.3968], ["C", 0.0, 0.3333, 0.3968], ["Si", 0.1667, 0.6667, 0.3623], ["Si", 0.3333, 0.0, 0.3623], ["Si", 0.1667, 0.1667, 0.3623], ["Si", 0.3333, 0.5, 0.3623], ["Si", 0.5, 0.8333, 0.3623], ["Si", 0.5, 0.3333, 0.3623], ["Si", 0.6667, 0.6667, 0.3623], ["Si", 0.8333, 0.0, 0.3623], ["Si", 0.6667, 0.1667, 0.3623], ["Si", 0.8333, 0.5, 0.3623], ["Si", 0.0, 0.8333, 0.3623], ["Si", 0.0, 0.3333, 0.3623], ["C", 1.0, 0.5, 0.3509], ["C", 0.1667, 0.8333, 0.3509], ["C", 0.0, 0.0, 0.3509], ["C", 0.1667, 0.3333, 0.3509], ["C", 0.3333, 0.6667, 0.3509], ["C", 0.3333, 0.1667, 0.3509], ["C", 0.5, 0.5, 0.3509], ["C", 0.6667, 0.8333, 0.3509], ["C", 0.5, 1.0, 0.3509], ["C", 0.6667, 0.3333, 0.3509], ["C", 0.8333, 0.6667, 0.3509], ["C", 0.8333, 0.1667, 0.3509], ["Si", 1.0, 0.5, 0.3164], ["Si", 0.1667, 0.8333, 0.3164], ["Si", 0.0, 0.0, 0.3164], ["Si", 0.1667, 0.3333, 0.3164], ["Si", 0.3333, 0.6667, 0.3164], ["Si", 0.3333, 0.1667, 0.3164], ["Si", 0.5, 0.5, 0.3164], ["Si", 0.6667, 0.8333, 0.3164], ["Si", 0.5, 1.0, 0.3164], ["Si", 0.6667, 0.3333, 0.3164], ["Si", 0.8333, 0.6667, 0.3164], ["Si", 0.8333, 0.1667, 0.3164], ["C", 0.1667, 0.6667, 0.3049], ["C", 0.3333, 0.0, 0.3049], ["C", 0.1667, 0.1667, 0.3049], ["C", 0.3333, 0.5, 0.3049], ["C", 0.5, 0.8333, 0.3049], ["C", 0.5, 0.3333, 0.3049], ["C", 0.6667, 0.6667, 0.3049], ["C", 0.8333, 0.0, 0.3049], ["C", 0.6667, 0.1667, 0.3049], ["C", 0.8333, 0.5, 0.3049], ["C", 0.0, 0.8333, 0.3049], ["C", 0.0, 0.3333, 0.3049], ["H", 0.1667, 0.6667, 0.2853], ["H", 0.3333, 0.0, 0.2853], ["H", 0.1667, 0.1667, 0.2853], ["H", 0.3333, 0.5, 0.2853], ["H", 0.5, 0.8333, 0.2853], ["H", 0.5, 0.3333, 0.2853], ["H", 0.6667, 0.6667, 0.2853], ["H", 0.8333, 0.0, 0.2853], ["H", 0.6667, 0.1667, 0.2853], ["H", 0.8333, 0.5, 0.2853], ["H", 0.0, 0.8333, 0.2853], ["H", 0.0, 0.3333, 0.2853], ["Si", 0.9994, 0.4951, 0.0002], ["Si", 0.1615, 0.8285, 0.0012], ["Si", 0.0012, 0.0008, 0.0014], ["Si", 0.168, 0.3349, 0.0001], ["Si", 0.3313, 0.6663, 0.0002], ["Si", 0.3344, 0.1656, 0.9985], ["Si", 0.496, 0.5004, 0.9998], ["Si", 0.6724, 0.8383, 0.9994], ["Si", 0.4956, 0.9961, 0.9999], ["Si", 0.6687, 0.3364, 0.9979], ["Si", 0.8352, 0.6667, 0.001], ["Si", 0.8374, 0.1658, 0.0001], ["C", 0.1648, 0.6638, 0.0118], ["C", 0.3308, 0.9983, 0.0112], ["C", 0.17, 0.1684, 0.011], ["C", 0.3322, 0.5013, 0.0118], ["C", 0.5014, 0.8326, 0.0108], ["C", 0.5009, 0.3339, 0.0101], ["C", 0.6663, 0.6669, 0.0105], ["C", 0.8348, 0.0006, 0.0125], ["C", 0.666, 0.1661, 0.0094], ["C", 0.8339, 0.4987, 0.0112], ["C", 0.9996, 0.8335, 0.0124], ["C", 0.0009, 0.3319, 0.0121], ["Si", 0.1661, 0.6656, 0.0461], ["Si", 0.3327, 0.9999, 0.0458], ["Si", 0.1676, 0.1673, 0.0457], ["Si", 0.3327, 0.5002, 0.046], ["Si", 0.5004, 0.833, 0.0456], ["Si", 0.5003, 0.3333, 0.0452], ["Si", 0.6663, 0.6667, 0.0455], ["Si", 0.8334, 0.0001, 0.0463], ["Si", 0.6664, 0.1666, 0.0452], ["Si", 0.8331, 0.4993, 0.0457], ["Si", 0.0, 0.8334, 0.0464], ["Si", 0.0003, 0.333, 0.0461], ["C", 0.1667, 0.5, 0.0573], ["C", 0.3333, 0.8333, 0.0573], ["C", 0.1667, 1.0, 0.0573], ["C", 0.3333, 0.3333, 0.0573], ["C", 0.5, 0.6667, 0.0573], ["C", 0.5, 0.1667, 0.0573], ["C", 0.6667, 0.5, 0.0573], ["C", 0.8333, 0.8333, 0.0573], ["C", 0.6667, 1.0, 0.0573], ["C", 0.8333, 0.3333, 0.0573], ["C", 0.0, 0.6667, 0.0573], ["C", 0.0, 0.1667, 0.0573], ["Si", 0.1667, 0.5, 0.0919], ["Si", 0.3333, 0.8333, 0.0919], ["Si", 0.1667, 1.0, 0.0919], ["Si", 0.3333, 0.3333, 0.0919], ["Si", 0.5, 0.6667, 0.0919], ["Si", 0.5, 0.1667, 0.0919], ["Si", 0.6667, 0.5, 0.0919], ["Si", 0.8333, 0.8333, 0.0919], ["Si", 0.6667, 1.0, 0.0919], ["Si", 0.8333, 0.3333, 0.0919], ["Si", 0.0, 0.6667, 0.0919], ["Si", 0.0, 0.1667, 0.0919], ["C", 0.1667, 0.6667, 0.1034], ["C", 0.3333, 0.0, 0.1034], ["C", 0.1667, 0.1667, 0.1034], ["C", 0.3333, 0.5, 0.1034], ["C", 0.5, 0.8333, 0.1034], ["C", 0.5, 0.3333, 0.1034], ["C", 0.6667, 0.6667, 0.1034], ["C", 0.8333, 0.0, 0.1034], ["C", 0.6667, 0.1667, 0.1034], ["C", 0.8333, 0.5, 0.1034], ["C", 0.0, 0.8333, 0.1034], ["C", 0.0, 0.3333, 0.1034], ["Si", 0.1667, 0.6667, 0.1379], ["Si", 0.3333, 0.0, 0.1379], ["Si", 0.1667, 0.1667, 0.1379], ["Si", 0.3333, 0.5, 0.1379], ["Si", 0.5, 0.8333, 0.1379], ["Si", 0.5, 0.3333, 0.1379], ["Si", 0.6667, 0.6667, 0.1379], ["Si", 0.8333, 0.0, 0.1379], ["Si", 0.6667, 0.1667, 0.1379], ["Si", 0.8333, 0.5, 0.1379], ["Si", 0.0, 0.8333, 0.1379], ["Si", 0.0, 0.3333, 0.1379], ["C", 1.0, 0.5, 0.1493], ["C", 0.1667, 0.8333, 0.1493], ["C", 0.0, 0.0, 0.1493], ["C", 0.1667, 0.3333, 0.1493], ["C", 0.3333, 0.6667, 0.1493], ["C", 0.3333, 0.1667, 0.1493], ["C", 0.5, 0.5, 0.1493], ["C", 0.6667, 0.8333, 0.1493], ["C", 0.5, 1.0, 0.1493], ["C", 0.6667, 0.3333, 0.1493], ["C", 0.8333, 0.6667, 0.1493], ["C", 0.8333, 0.1667, 0.1493], ["Si", 1.0, 0.5, 0.1838], ["Si", 0.1667, 0.8333, 0.1838], ["Si", 0.0, 0.0, 0.1838], ["Si", 0.1667, 0.3333, 0.1838], ["Si", 0.3333, 0.6667, 0.1838], ["Si", 0.3333, 0.1667, 0.1838], ["Si", 0.5, 0.5, 0.1838], ["Si", 0.6667, 0.8333, 0.1838], ["Si", 0.5, 1.0, 0.1838], ["Si", 0.6667, 0.3333, 0.1838], ["Si", 0.8333, 0.6667, 0.1838], ["Si", 0.8333, 0.1667, 0.1838], ["C", 0.1667, 0.6667, 0.1953], ["C", 0.3333, 0.0, 0.1953], ["C", 0.1667, 0.1667, 0.1953], ["C", 0.3333, 0.5, 0.1953], ["C", 0.5, 0.8333, 0.1953], ["C", 0.5, 0.3333, 0.1953], ["C", 0.6667, 0.6667, 0.1953], ["C", 0.8333, 0.0, 0.1953], ["C", 0.6667, 0.1667, 0.1953], ["C", 0.8333, 0.5, 0.1953], ["C", 0.0, 0.8333, 0.1953], ["C", 0.0, 0.3333, 0.1953], ["H", 0.1667, 0.6667, 0.2149], ["H", 0.3333, 0.0, 0.2149], ["H", 0.1667, 0.1667, 0.2149], ["H", 0.3333, 0.5, 0.2149], ["H", 0.5, 0.8333, 0.2149], ["H", 0.5, 0.3333, 0.2149], ["H", 0.6667, 0.6667, 0.2149], ["H", 0.8333, 0.0, 0.2149], ["H", 0.6667, 0.1667, 0.2149], ["H", 0.8333, 0.5, 0.2149], ["H", 0.0, 0.8333, 0.2149], ["H", 0.0, 0.3333, 0.2149], ["O", 0.9962, 0.4737, 0.9704], ["O", 0.4028, 0.3454, 0.7842], ["O", 0.6971, 0.8645, 0.9698], ["O", 0.0136, 0.103, 0.5713], ["O", 0.7235, 0.0569, 0.5707], ["O", 0.3399, 0.1612, 0.9687], ["O", 0.3223, 0.677, 0.9698], ["Nb", 0.5648, 0.459, 0.7623], ["Nb", 0.6749, 0.3568, 0.9321], ["O", 0.6488, 0.3142, 0.5284], ["Nd", 0.889, 0.4645, 0.6481], ["O", 0.4897, 0.0421, 0.8668], ["Nb", 0.6805, 0.1997, 0.5518], ["O", 0.9979, 0.0004, 0.9718], ["O", 0.4265, 0.8229, 0.9224], ["O", 0.7117, 0.2536, 0.6272], ["O", 0.8668, 0.1321, 0.6108], ["O", 0.5926, 0.6645, 0.6217], ["O", 0.9026, 0.8407, 0.6239], ["O", 0.8427, 0.6447, 0.5309], ["O", 0.503, 0.3018, 0.8433], ["Nb", 0.4339, 0.5595, 0.6421], ["O", 0.5629, 0.4285, 0.7273], ["Nd", 0.139, 0.9476, 0.6162], ["O", 0.1211, 0.6766, 0.9305], ["O", 0.9507, 0.146, 0.9305], ["O", 0.7753, 0.5424, 0.6228], ["O", 0.8501, 0.3351, 0.9297], ["Nb", 0.8238, 0.9701, 0.556], ["O", 0.2938, 0.4418, 0.621], ["Nb", 0.9293, 0.59, 0.5567], ["O", 0.3411, 0.635, 0.884], ["O", 0.365, 0.5753, 0.5698], ["O", 0.8596, 0.1659, 0.9705], ["O", 0.5542, 0.1347, 0.5786], ["O", 0.1697, 0.3455, 0.5309], ["O", 0.2363, 0.2421, 0.9306], ["Nb", 0.8606, 0.9722, 0.9468], ["O", 0.6899, 0.8508, 0.5304], ["Nb", 0.6247, 0.5057, 0.6941], ["Nb", 0.3513, 0.1477, 0.9325], ["O", 0.3031, 0.9616, 0.6458], ["O", 0.6285, 0.5348, 0.5793], ["O", 0.4426, 0.1083, 0.8006], ["O", 0.3611, 0.7792, 0.8341], ["O", 0.5364, 0.154, 0.9302], ["O", 0.254, 0.9474, 0.9325], ["O", 0.5452, 0.9398, 0.623], ["O", 0.4612, 0.9683, 0.97], ["O", 0.5014, 0.4942, 0.5296], ["O", 0.5171, 0.0232, 0.5311], ["Nb", 0.0698, 0.2744, 0.6148], ["O", 0.7742, 0.8285, 0.5771], ["O", 0.5811, 0.8447, 0.8755], ["O", 0.4777, 0.473, 0.6684], ["Nb", 0.3107, 0.8069, 0.6344], ["O", 0.4577, 0.5699, 0.9196], ["Nb", 0.505, 0.2187, 0.8742], ["Nb", 0.343, 0.4293, 0.9427], ["O", 0.8156, 0.3927, 0.5662], ["O", 0.9574, 0.8718, 0.9313], ["O", 0.1988, 0.9879, 0.5731], ["O", 0.0097, 0.4921, 0.5297], ["O", 0.8529, 0.6768, 0.9713], ["O", 0.8224, 0.5682, 0.927], ["O", 0.0923, 0.3737, 0.5808], ["Nb", 0.1699, 0.491, 0.5541], ["O", 0.1481, 0.8083, 0.9712], ["O", 0.0136, 0.4663, 0.8843], ["O", 0.7189, 0.6898, 0.6972], ["O", 0.3234, 0.2884, 0.5718], ["O", 0.716, 0.8568, 0.9213], ["Nb", 0.3183, 0.826, 0.9498], ["O", 0.6618, 0.3994, 0.7859], ["O", 0.9994, 0.0072, 0.5303], ["O", 0.5046, 0.3747, 0.934], ["Nb", 0.1778, 0.1183, 0.5553], ["O", 0.8212, 0.1663, 0.5303], ["Nd", 0.3307, 0.8691, 0.56], ["Nb", 0.7679, 0.6857, 0.6073], ["O", 0.113, 0.6773, 0.6382], ["O", 0.3165, 0.6652, 0.5307], ["Nb", 0.4996, 0.2845, 0.807], ["O", 0.2059, 0.7719, 0.8796], ["Nb", 0.9705, 0.7185, 0.9434], ["O", 0.3824, 0.6917, 0.6528], ["O", 0.1721, 0.3475, 0.9699], ["O", 0.6802, 0.3501, 0.9679], ["Nb", 0.9945, 0.3321, 0.9466], ["O", 0.0295, 0.3557, 0.6401], ["O", 0.6566, 0.3405, 0.8939], ["O", 0.1587, 0.8258, 0.5307], ["O", 0.3537, 0.1698, 0.8952], ["Nb", 0.1606, 0.6017, 0.8986], ["Nb", 0.6757, 0.1035, 0.6082], ["Nb", 0.5402, 0.7587, 0.9057], ["O", 0.7547, 0.458, 0.6811], ["Nb", 0.4646, 0.4773, 0.5631], ["O", 0.6209, 0.6365, 0.7674], ["Nb", 0.3896, 0.8267, 0.8639], ["O", 0.1735, 0.4567, 0.9285], ["O", 0.9281, 0.6968, 0.5822], ["O", 0.1223, 0.6307, 0.5671], ["O", 0.3111, 0.1557, 0.5289], ["O", 0.4704, 0.5024, 0.9704], ["O", 0.1384, 0.1552, 0.623], ["O", 0.2893, 0.8391, 0.6014]]}, "definitions": "The barrier for holes is the channel's valence edge less the insulator's, and that for electrons is the insulator's conduction edge less the channel's. By our own rule, the glass's valence edge passes over one filled level for every 20 anions, which in oxides usually puts it 0.2 to 0.7 eV under the highest, and with nitrogen can put it further. Its conduction edge passes over up to as many empty levels that are spread over fewer than ten atoms.", "run_times": ["r²SCAN and HSE06 on the channel's crystal in our DFT code (8 atoms): 8 s on 16 vCPUs (Intel Xeon).", "melt, quench and vibrations of the glass with PET-MAD, 6 runs (102 atoms): 1,834 to 2,018 s each on 4 vCPUs (AMD EPYC).", "r²SCAN relaxation of the glass in our DFT code, 6 runs (102 atoms): 202 to 1,557 s each on 16 vCPUs (AMD EPYC, Intel Xeon).", "levels of the glass in our DFT code, once with HSE06 and twice with dielectric-dependent PBE0, 6 runs (102 atoms): 469 to 1,595 s each on 16 vCPUs (AMD EPYC, Intel Xeon).", "melt and quench of the insulator on the channel with PET-MAD, 10 runs (275 atoms): 1,355 to 1,868 s each on 16 vCPUs (AMD EPYC).", "r²SCAN relaxation of the stack in our DFT code, 10 runs (371 atoms): 282 to 1,020 s each on 16 vCPUs (AMD EPYC, Intel Xeon)."]}